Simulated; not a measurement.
{"formula": "SrAgScTe2Se", "space_group": "Cmcm", "property": "relaxed structure and formation energy", "method": {"name": "r²SCAN+rVV10", "program": "dft"}, "notes": ["A learned potential took the relaxation's first steps, and DFT finished it. No distortion of lower symmetry was looked for, except any that an order of spins or orbitals brings, so the crystal may be unstable against one.", "The values with spin–orbit coupling rest on a further run, with no atom moved. All the others leave it out.", "The hull is built from a list of measured and predicted phases of these elements, in the same method. Most of those were relaxed by a learned potential and then loosely by DFT, which in a few left the potential's cell as it was.", "In our tests the cohesive energies of 22 transition metals missed by 0.4 eV per atom on average, and a compound carries its elements' errors in proportion.", "Our list of phases has no other structure of this formula, so none was compared.", "r²SCAN+rVV10 puts Cu's and Ag's filled d levels too high, so such a compound's gap is typically 0.6 to 1.1 eV too narrow, and can close.", "With spin–orbit coupling a gap in r²SCAN+rVV10 is usually too narrow, so it needn't be nearer the real one than the gap without."], "values": {"formation_energy_eV_per_atom": -1.391, "energy_above_hull_meV_per_atom": 67, "cohesive_energy_eV_per_atom": 4.23, "band_gap_eV": 0.79, "gap_is_direct": false, "least_direct_gap_eV": 1.0, "density_g_per_cm3": 5.9, "volume_Å3_per_atom": 26.94, "magnetic_order": "none", "formation_energy_with_spin_orbit_eV_per_atom": -1.385, "band_gap_with_spin_orbit_eV": 0.64, "least_direct_gap_with_spin_orbit_eV": 0.85, "dimensions_of_bonding": 3, "is_polar": false, "nearest_neighbours_Å": {"Ag–Se": 2.61, "Ag–Te": 2.72, "Sc–Se": 2.89, "Sr–Se": 3.15}, "neighbours": {"Ag": "2 Se at 2.61 Å, 2 Te at 2.72 Å and 4 Sc at 3.43 Å [AgSe₂Te₂ tetrahedron]", "Sr": "2 Se at 3.15 Å and 6 Te at 3.46 Å", "Sc": "2 Se at 2.89 Å, 4 Te at 2.98 Å and 4 Ag at 3.43 Å [ScSe₂Te₄ octahedron, angles 83 to 97°]", "Te": "1 Ag at 2.72 Å, 2 Sc at 2.98 Å and 3 Sr at 3.46 Å", "Se": "2 Ag at 2.61 Å (110° apart), 2 Sc at 2.89 Å and 2 Sr at 3.15 Å"}, "shortest_distances_of_other_pairs_Å": {"Ag–Sr": 3.81}, "lowest_mixture_of_other_formulas": [{"formula": "SrAgScTe3", "space_group": "Pnma", "share_of_atoms": 0.5, "formation_energy_eV_per_atom": -1.317, "structure_is_from": "OQMD"}, {"formula": "SrSc2Se4", "space_group": "Pnma", "share_of_atoms": 0.292, "formation_energy_eV_per_atom": -2.121, "structure_is_by_analogy": true}, {"formula": "Ag2Te", "space_group": "P2_1/c", "share_of_atoms": 0.125, "formation_energy_eV_per_atom": -0.081, "structure_is_from": "the Materials Project"}, {"formula": "SrTe", "space_group": "Fm-3m", "share_of_atoms": 0.083, "formation_energy_eV_per_atom": -2.04, "structure_is_from": "the Materials Project"}], "energy_above_that_mixture_meV_per_atom": 67}, "structure": {"cell": {"a": 4.272, "b": 14.241, "c": 10.626}, "sites": [["Ag", "4c", 0, 0.4746, 0.25], ["Sr", "4c", 0, 0.7423, 0.25], ["Sc", "4a", 0, 0, 0], ["Te", "8f", 0, 0.3587, 0.046], ["Se", "4c", 0, 0.08, 0.25]], "relaxed_in": "r²SCAN+rVV10", "before_relaxation": {"source": "a calculated one from the Open Quantum Materials Database", "space_group": "Cmcm", "cell": {"a": 4.208, "b": 14.532, "c": 10.616}, "sites": [["Ag", "4c", 0, 0.4717, 0.25], ["Sr", "4c", 0, 0.7426, 0.25], ["Sc", "4a", 0, 0, 0], ["Te", "8f", 0, 0.358, 0.044], ["Se", "4c", 0, 0.0802, 0.25]]}}, "notes_on_the_results": {"notes": ["Through its 2 Te and 2 Se, Ag shares edges with 3 Sr and 4 Sc, and corners with 2 Ag (Ag–Se–Ag 110°) and 4 Sr. Through its 6 Te and 2 Se, Sr shares faces with 2 Sr, edges with 3 Ag, 4 Sr and 6 Sc, and corners with 4 Ag and 4 Sc. Through its 4 Te and 2 Se, Sc shares edges with 4 Ag, 6 Sr and 2 Sc, and corners with 4 Sr and 2 Sc (Sc–Se–Sc 134°).", "The formation energy is relative to fcc Ag, fcc Sr (ferromagnetic in r²SCAN+rVV10, unlike the real metal; the moments lower that metal by about 8 meV per Sr atom), hcp Sc (ferromagnetic in r²SCAN+rVV10, unlike the real metal; the moments lower that metal by about 40 meV per Sc atom), trigonal Te and trigonal Se.", "No moments survive from a start with parallel spins.", "The band gap is indirect, from Γ to the zone-boundary point k = (0, 1, 0). The least direct gap lies at Γ. Here k is in the reciprocal axes of the conventional cell."], "on_the_method": {"known_error": "On compounds with a large volume per atom in our tests, it missed measured formation enthalpies by 0.06 eV per atom and volumes by 1.7% on average. Its competing phases and elements may have used any of our builds. Put on one zero, their energies agreed within 0.13 meV per atom in nine of ten, but about one magnetic run in fifty ended in another state."}}, "run_times": {"relaxation_and_ground_state": ["The learned potential PET-MAD, first guess at the structure, which DFT may not use (12 atoms): 11 s on 4 vCPUs (AMD EPYC).", "r²SCAN+rVV10 single point, 3 runs (12 atoms): from 12 s (48 k-points) to 23 s (144 k-points) on 4 vCPUs (AMD EPYC), summing to 58 s.", "r²SCAN+rVV10 single point (12 atoms, 192 k-points): 10 s on 16 vCPUs (AMD EPYC).", "r²SCAN+rVV10 relaxation (12 atoms, 81 k-points, 6 steps): 13 s on 16 vCPUs (AMD EPYC).", "r²SCAN+rVV10 single point with band energies (12 atoms, 80 k-points, bands at 99 k-points): 19 s on 16 vCPUs (AMD EPYC).", "r²SCAN+rVV10 single point with band energies (12 atoms, 80 k-points, bands at 8 k-points): 14 s on 4 vCPUs (AMD EPYC).", "r²SCAN+rVV10+SOC single point with band energies, 2 runs (12 atoms, 48 k-points): 18 s (bands at 10 k-points) and 18 s (with a search for the band edges over many further k-points) on 16 vCPUs (AMD EPYC).", "Together these used 26 vCPU-minutes."]}}